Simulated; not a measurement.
{"material": "Bi(0001) on Sc₂Si₂O₇(111) (thortveitite structure)", "family": "metal films on oxides and halides", "design": {"metal": "Bi(0001)", "substrate": "Sc2Si2O7(111)"}, "interface": "Bi(0001) on Sc₂Si₂O₇(111) (thortveitite structure)", "metal_structure": "α-arsenic", "model": "A clean film on a clean face, at 0 K. It is strained to a common cell with at least six of its atoms to a layer, and never to a smaller one or a multiple of that, even where the two lattices match, so it usually meets the face at many different sites. The work of adhesion is the work to part them, or twice the metal's surface energy if that is less. The contact angle follows from it by the Young–Dupré equation.", "method": "r²SCAN+rVV10 with PAW at 450 eV, in the DFT code. The learned potential PET-MAD searched for the face's reconstruction and the film's placing, and DFT relaxed the lowest that it found, with the ceramic's lower half held and the film's outer layers rigid. There is no dipole correction. Each material's crystal and surface energy, and an insulator's band edges, were calculated once beforehand, and aren't among this design's timed runs.", "check_against_measurements": {"summary": "The work of adhesion was compared with published wetting, mostly read at second hand (Harding 1970, Ogino 1973, Li 1992, Gladkikh 2015, and others). Nearly all is of liquid drops, whose works were divided by 0.78, the median ratio of the liquids' measured tensions to the calculated surface energies. On 46 pairs, changes were 0.73 J/m² off, against 0.84 for predicting none, but changes of substrate alone were no better than predicting none, and Fe, Co and Ni on silica came out about 1 J/m² too low. So the least change is supported only for a change of metal. A single contact angle, fitted to all pairs, does better, at 0.60. Pairs that reacted in the laboratory were left out, though some are allowed here, such as Ti on MgO. The angle was not scored, and the height and the barrier are unchecked. Three pairs that were found later, on Y₂O₃ and BaTiO₃, were missed by 0.4 to 0.6 J/m², and leave those figures nearly as they are. Only 16 of the listed crystals were compared, so the rest are unchecked, as are films of Sb, Bi and compounds.", "properties": {"work of adhesion": {"bar": "missed, with an error in a change of 0.73 J/m² where at most 0.45 was allowed, and 73% of signs right where 80% were needed", "least_change_taken_as_resolved": "0.8 J/m²"}}, "failed": {"a work of adhesion's change between two substrates": "an error in a change of 0.68 J/m², against a bar of 0.45 and 0.60 for predicting no change"}}, "warnings": ["To fit the cell, the film is strained by over 7% in one direction, far more than a thick film would hold. The work to part is that strained film's, while the metal's surface energy, which sets the contact angle and caps the work of adhesion, is the unstrained one.", "There is no spin–orbit coupling, which weakens the bonds of metallic bismuth, and lowers the conduction edge of a compound of lead or bismuth."], "work_of_adhesion_J_per_m2": 0.31, "work_to_part_J_per_m2": 0.31, "work_to_part_before_sides_relax_J_per_m2": 0.33, "work_to_part_by_PET_MAD_J_per_m2": 0.14, "given_back_as_sides_relax_J_per_m2": {"film": 0.01, "ceramic": 0.01}, "contact_angle_degrees": 90, "metal_surface_energy_J_per_m2": 0.31, "ceramic_surface_energy_mean_of_both_faces_J_per_m2": 1.45, "first_layer_above_highest_ceramic_atom_angstrom": 2.66, "first_layer_to_nearest_ceramic_atom": {"Bi–O": {"least_angstrom": 2.95, "mean_angstrom": 3.36, "film_atoms": 7, "film_atoms_near_the_least": 3, "near_means_within_angstrom": 0.35}, "Bi–Sc": {"least_angstrom": 3.27, "mean_angstrom": 3.96, "film_atoms": 7, "film_atoms_near_the_least": 2, "near_means_within_angstrom": 0.35}, "Bi–Si": {"least_angstrom": 3.98, "mean_angstrom": 4.34, "film_atoms": 7, "film_atoms_near_the_least": 4, "near_means_within_angstrom": 0.35}}, "in_the_top_angstrom_of_a_cell_of_the_bare_face": "4 O, 1 Sc and 1 Si", "area_angstrom2": 120.5, "film_principal_strains": [0.0609, -0.0831], "angle_as_laid_between_film_shortest_in_plane_bond_and_face_shortest_repeat_degrees": 13.5, "k_mesh": [4, 2, 1], "electron_barrier_with_HSE06_edges_eV": 2.46, "ceramic_HSE06_gap_on_its_mesh_eV": 6.42, "barrier_range_over_the_middle_atoms_eV": 0.55, "barrier_definition": "The bulk's HSE06 conduction edge, lined up on the electrostatic potential at the slab's middle atoms, less the slab's r²SCAN+rVV10 Fermi level. The range is the span of those atoms' line-ups. That span is between single sites of a thin, relaxed slab, and isn't the mean's error. In 173 test designs the innermost atoms alone moved the mean by at most about 0.25 eV.", "bulk_HSE06_and_r2SCAN_edges_seconds_on_16_CPUs": 15, "crystals": ["Sc₂Si₂O₇ is indexed in C2/m, with a = 6.503 Å, b = 8.477 Å, c = 4.677 Å, β = 102.8°, as DFT relaxed it. It started from the Crystallography Open Database's entry 1528085, which PET-MAD relaxed first.", "Bi is indexed in R-3m, with a = 4.521 Å, c = 12.034 Å, as DFT relaxed it. It started from the Crystallography Open Database's entry 9009658, which PET-MAD relaxed first."], "structure_relaxed_by_PET_MAD": {"cell_angstrom": [[-0.755, 7.52, 0.0], [-16.026, 0.0, 0.0], [0.0, 0.0, 32.12]], "elements": ["O", "O", "O", "O", "O", "O", "Sc", "Sc", "Sc", "Si", "Si", "Si", "O", "O", "O", "O", "O", "O", "O", "O", "O", "Si", "Si", "Si", "Sc", "Sc", "Sc", "O", "O", "O", "O", "O", "O", "O", "O", "O", "O", "O", "O", "Sc", "Sc", "Sc", "Si", "Si", "Si", "O", "O", "O", "O", "O", "O", "O", "O", "O", "Si", "Si", "Si", "Sc", "Sc", "Sc", "O", "O", "O", "O", "O", "O", "O", "O", "O", "O", "O", "O", "Sc", "Sc", "Sc", "Si", "Si", "Si", "O", "O", "O", "O", "O", "O", "O", "O", "O", "Si", "Si", "Si", "Sc", "Sc", "Sc", "O", "O", "O", "O", "O", "O", "Bi", "Bi", "Bi", "Bi", "Bi", "Bi", "Bi", "Bi", "Bi", "Bi", "Bi", "Bi", "Bi", "Bi", "Bi", "Bi", "Bi", "Bi", "Bi", "Bi", "Bi", "Bi", "Bi", "Bi", "Bi", "Bi", "Bi", "Bi", "Bi", "Bi", "Bi", "Bi", "Bi", "Bi", "Bi", "Bi", "Bi", "Bi", "Bi", "Bi", "Bi", "Bi"], "positions_angstrom": [[-9.61, 7.024, 5.5], [-4.269, 7.024, 5.5], [-14.952, 7.024, 5.5], [-10.452, 3.63, 5.749], [-5.11, 3.63, 5.749], [-15.794, 3.63, 5.749], [-9.013, 4.913, 6.073], [-3.671, 4.913, 6.073], [-14.355, 4.913, 6.073], [-7.715, 0.264, 6.412], [-2.373, 0.264, 6.412], [-13.056, 0.264, 6.412], [-7.567, 6.454, 6.745], [-2.225, 6.454, 6.745], [-12.909, 6.454, 6.745], [-6.438, 1.321, 6.229], [-1.096, 1.321, 6.229], [-11.78, 1.321, 6.229], [-7.658, 3.629, 6.473], [-2.317, 3.629, 6.473], [-13.0, 3.629, 6.473], [-6.226, 2.968, 6.692], [-0.884, 2.968, 6.692], [-11.568, 2.968, 6.692], [-11.091, 7.149, 7.118], [-5.749, 7.149, 7.118], [-16.432, 7.149, 7.118], [-8.723, 0.955, 7.489], [-3.381, 0.955, 7.489], [-14.065, 0.955, 7.489], [-9.992, 5.547, 7.778], [-4.65, 5.547, 7.778], [-15.334, 5.547, 7.778], [-11.082, 2.961, 8.274], [-5.74, 2.961, 8.274], [-0.398, 2.961, 8.274], [-5.489, 0.275, 9.023], [-0.147, 0.275, 9.023], [-10.831, 0.275, 9.023], [-9.435, 1.953, 9.075], [-4.093, 1.953, 9.075], [-14.776, 1.953, 9.075], [-9.371, 5.262, 9.255], [-4.029, 5.262, 9.255], [-14.712, 5.262, 9.255], [-8.478, 3.898, 9.331], [-3.136, 3.898, 9.331], [-13.82, 3.898, 9.331], [-8.424, 6.495, 9.672], [-3.083, 6.495, 9.672], [-13.766, 6.495, 9.672], [-7.594, 1.534, 10.094], [-2.25, 1.538, 10.087], [-12.932, 1.535, 10.095], [-6.7, 0.18, 10.09], [-1.36, 0.182, 10.09], [-12.042, 0.179, 10.086], [-6.674, 3.425, 10.138], [-1.335, 3.428, 10.14], [-12.017, 3.424, 10.142], [-10.65, 5.11, 10.273], [-5.308, 5.112, 10.271], [-15.991, 5.114, 10.272], [-10.348, 2.435, 11.044], [-5.01, 2.438, 11.027], [-15.691, 2.443, 11.028], [-6.839, 7.361, 11.566], [-1.501, 7.367, 11.566], [-12.175, 7.36, 11.559], [-7.382, 4.39, 11.804], [-2.039, 4.403, 11.808], [-12.719, 4.396, 11.814], [-11.114, 5.723, 12.179], [-5.777, 5.722, 12.18], [-16.47, 5.734, 12.179], [-9.933, 2.414, 12.649], [-4.591, 2.424, 12.631], [-15.279, 2.427, 12.633], [-8.55, 1.694, 12.972], [-3.202, 1.712, 12.928], [-13.886, 1.713, 12.929], [-9.678, 4.056, 13.1], [-4.339, 4.064, 13.084], [-15.022, 4.065, 13.095], [-9.285, 6.422, 12.551], [-3.948, 6.432, 12.547], [-14.632, 6.431, 12.534], [-8.386, 5.087, 12.876], [-3.048, 5.1, 12.876], [-13.737, 5.098, 12.869], [-7.129, 0.459, 13.248], [-1.804, 0.472, 13.252], [-12.486, 0.469, 13.215], [-5.758, 1.833, 13.562], [-0.411, 1.828, 13.566], [-11.102, 1.822, 13.582], [-7.252, 5.815, 13.82], [-1.92, 5.833, 13.827], [-12.614, 5.844, 13.82], [-11.63, 6.391, 16.67], [-9.052, 3.114, 16.589], [-7.226, 7.499, 16.666], [-16.141, 5.29, 16.6], [-14.253, 9.568, 16.564], [-20.609, 4.215, 16.589], [-18.761, 8.5, 16.64], [-14.105, 7.048, 18.246], [-11.48, 3.8, 18.22], [-9.64, 8.166, 18.322], [-18.573, 5.946, 18.235], [-15.926, 2.738, 18.192], [-7.029, 4.905, 18.195], [-21.189, 9.229, 18.249], [-12.416, 8.481, 20.996], [-9.802, 5.258, 20.996], [-7.189, 2.035, 20.996], [-16.886, 7.406, 20.996], [-14.273, 4.183, 20.996], [-21.357, 6.332, 20.996], [-18.744, 3.109, 20.996], [-12.164, 5.974, 22.609], [-9.551, 2.751, 22.609], [-7.693, 7.048, 22.609], [-16.635, 4.9, 22.609], [-14.777, 9.197, 22.609], [-21.106, 3.825, 22.609], [-19.248, 8.123, 22.609], [-14.525, 6.69, 25.008], [-11.912, 3.467, 25.008], [-10.054, 7.764, 25.008], [-18.996, 5.616, 25.008], [-16.383, 2.393, 25.008], [-7.441, 4.542, 25.008], [-21.609, 8.839, 25.008], [-12.416, 8.481, 26.62], [-9.802, 5.258, 26.62], [-7.189, 2.035, 26.62], [-16.886, 7.406, 26.62], [-14.273, 4.183, 26.62], [-21.357, 6.332, 26.62], [-18.744, 3.109, 26.62]]}, "structure_relaxed_by_DFT": {"cell_angstrom": [[-0.755, 7.52, 0.0], [-16.026, 0.0, 0.0], [0.0, 0.0, 32.12]], "elements": ["O", "O", "O", "O", "O", "O", "Sc", "Sc", "Sc", "Si", "Si", "Si", "O", "O", "O", "O", "O", "O", "O", "O", "O", "Si", "Si", "Si", "Sc", "Sc", "Sc", "O", "O", "O", "O", "O", "O", "O", "O", "O", "O", "O", "O", "Sc", "Sc", "Sc", "Si", "Si", "Si", "O", "O", "O", "O", "O", "O", "O", "O", "O", "Si", "Si", "Si", "Sc", "Sc", "Sc", "O", "O", "O", "O", "O", "O", "O", "O", "O", "O", "O", "O", "Sc", "Sc", "Sc", "Si", "Si", "Si", "O", "O", "O", "O", "O", "O", "O", "O", "O", "Si", "Si", "Si", "Sc", "Sc", "Sc", "O", "O", "O", "O", "O", "O", "Bi", "Bi", "Bi", "Bi", "Bi", "Bi", "Bi", "Bi", "Bi", "Bi", "Bi", "Bi", "Bi", "Bi", "Bi", "Bi", "Bi", "Bi", "Bi", "Bi", "Bi", "Bi", "Bi", "Bi", "Bi", "Bi", "Bi", "Bi", "Bi", "Bi", "Bi", "Bi", "Bi", "Bi", "Bi", "Bi", "Bi", "Bi", "Bi", "Bi", "Bi", "Bi"], "positions_angstrom": [[-9.61, 7.024, 5.5], [-4.269, 7.024, 5.5], [-14.952, 7.024, 5.5], [-10.452, 3.63, 5.749], [-5.11, 3.63, 5.749], [-15.794, 3.63, 5.749], [-9.013, 4.913, 6.073], [-3.671, 4.913, 6.073], [-14.355, 4.913, 6.073], [-7.715, 0.264, 6.412], [-2.373, 0.264, 6.412], [-13.056, 0.264, 6.412], [-7.567, 6.454, 6.745], [-2.225, 6.454, 6.745], [-12.909, 6.454, 6.745], [-6.438, 1.321, 6.229], [-1.096, 1.321, 6.229], [-11.78, 1.321, 6.229], [-7.658, 3.629, 6.473], [-2.317, 3.629, 6.473], [-13.0, 3.629, 6.473], [-6.226, 2.968, 6.692], [-0.884, 2.968, 6.692], [-11.568, 2.968, 6.692], [-11.091, 7.149, 7.118], [-5.749, 7.149, 7.118], [-16.432, 7.149, 7.118], [-8.723, 0.955, 7.489], [-3.381, 0.955, 7.489], [-14.065, 0.955, 7.489], [-9.992, 5.547, 7.778], [-4.65, 5.547, 7.778], [-15.334, 5.547, 7.778], [-11.082, 2.961, 8.274], [-5.74, 2.961, 8.274], [-0.398, 2.961, 8.274], [-5.489, 0.275, 9.023], [-0.147, 0.275, 9.023], [-10.831, 0.275, 9.023], [-9.435, 1.953, 9.075], [-4.093, 1.953, 9.075], [-14.776, 1.953, 9.075], [-9.371, 5.262, 9.255], [-4.029, 5.262, 9.255], [-14.712, 5.262, 9.255], [-8.478, 3.898, 9.331], [-3.136, 3.898, 9.331], [-13.82, 3.898, 9.331], [-8.424, 6.495, 9.672], [-3.083, 6.495, 9.672], [-13.766, 6.495, 9.672], [-7.591, 1.539, 10.071], [-2.247, 1.543, 10.064], [-12.928, 1.541, 10.064], [-6.702, 0.182, 10.096], [-1.362, 0.184, 10.093], [-12.044, 0.182, 10.092], [-6.673, 3.427, 10.144], [-1.333, 3.432, 10.147], [-12.015, 3.427, 10.15], [-10.652, 5.115, 10.268], [-5.313, 5.113, 10.262], [-15.994, 5.117, 10.265], [-10.344, 2.427, 11.017], [-5.005, 2.427, 11.0], [-15.692, 2.436, 11.001], [-6.849, 7.366, 11.57], [-1.506, 7.372, 11.565], [-12.19, 7.368, 11.566], [-7.377, 4.394, 11.788], [-2.029, 4.413, 11.795], [-12.709, 4.407, 11.8], [-11.108, 5.74, 12.182], [-5.773, 5.732, 12.182], [-16.464, 5.751, 12.179], [-9.915, 2.397, 12.616], [-4.574, 2.411, 12.598], [-15.258, 2.407, 12.597], [-8.527, 1.676, 12.907], [-3.175, 1.708, 12.869], [-13.856, 1.694, 12.835], [-9.668, 4.037, 13.071], [-4.33, 4.053, 13.041], [-15.009, 4.041, 13.068], [-9.273, 6.409, 12.565], [-3.941, 6.429, 12.55], [-14.622, 6.419, 12.544], [-8.374, 5.07, 12.878], [-3.041, 5.094, 12.869], [-13.729, 5.082, 12.87], [-7.12, 0.453, 13.303], [-1.799, 0.469, 13.3], [-12.483, 0.463, 13.277], [-5.736, 1.829, 13.537], [-0.379, 1.808, 13.541], [-11.081, 1.807, 13.551], [-7.224, 5.79, 13.807], [-1.908, 5.826, 13.815], [-12.601, 5.822, 13.817], [-11.62, 6.352, 16.546], [-9.064, 3.036, 16.455], [-7.286, 7.428, 16.57], [-16.16, 5.252, 16.414], [-14.254, 9.506, 16.414], [-20.651, 4.162, 16.44], [-18.807, 8.426, 16.535], [-14.127, 6.988, 18.107], [-11.493, 3.748, 18.085], [-9.678, 8.12, 18.242], [-18.587, 5.863, 18.109], [-15.941, 2.7, 18.026], [-7.061, 4.823, 18.085], [-21.241, 9.182, 18.125], [-12.365, 8.528, 20.701], [-9.752, 5.305, 20.701], [-7.139, 2.082, 20.701], [-16.836, 7.454, 20.701], [-14.223, 4.23, 20.701], [-21.307, 6.379, 20.701], [-18.694, 3.156, 20.701], [-12.114, 6.021, 22.313], [-9.5, 2.798, 22.313], [-7.643, 7.095, 22.313], [-16.584, 4.947, 22.313], [-14.727, 9.244, 22.313], [-21.055, 3.872, 22.313], [-19.198, 8.17, 22.313], [-14.475, 6.737, 24.712], [-11.862, 3.514, 24.712], [-10.004, 7.812, 24.712], [-18.946, 5.663, 24.712], [-16.333, 2.44, 24.712], [-7.391, 4.589, 24.712], [-21.559, 8.886, 24.712], [-12.365, 8.528, 26.325], [-9.752, 5.305, 26.325], [-7.139, 2.082, 26.325], [-16.836, 7.454, 26.325], [-14.223, 4.23, 26.325], [-21.307, 6.379, 26.325], [-18.694, 3.156, 26.325]]}, "run_times": ["search of a film's placings with PET-MAD (141 atoms): 96 s on 16 vCPUs (AMD EPYC).", "r²SCAN+rVV10 relaxation of a slab, 5 runs (42 to 141 atoms): 62 to 542 s each on 16 vCPUs (AMD EPYC, Intel Xeon).", "r²SCAN+rVV10 levels of a slab (141 atoms): 150 s on 16 vCPUs (AMD EPYC)."]}